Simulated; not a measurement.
{"formula": "Ni6GaAs", "space_group": "P4/mmm", "property": "plasma frequency and Fermi velocity", "method": {"name": "r²SCAN", "program": "The DFT code and BoltzTraP2 26.3.1", "known_error": "In our tests on 28 metals, its plasma frequencies missed the measured ones by 13% in the median and were mostly too high, most of all in the magnets Fe and FeSn, at 1.7 and 2.6 times the measured."}, "notes": ["BoltzTraP2 interpolated the bands from 224 irreducible k-points. The sums over the Fermi surface are at 300 K, without spin–orbit coupling. The plasma frequency is Drude's, unscreened. All electrons are taken to have one mean free path λ, which isn't calculated. Correlations that make electrons heavier are left out.", "These are the figures of the magnetic order that is given, and can change much with that order."], "caution": "The crystal's structure or ground state is in some doubt; see the notes after the results.", "structure": {"cell": {"a": 3.534, "c": 7.096}, "sites": [["Ni", "1a", 0, 0, 0], ["Ni", "1b", 0, 0, 0.5], ["Ni", "4i", 0, 0.5, 0.2516], ["Ga", "1c", 0.5, 0.5, 0], ["As", "1d", 0.5, 0.5, 0.5]], "relaxed_in": "r²SCAN", "starting_structure": "a calculated one, made by putting other elements into a structure from the Materials Project or the Crystallography Open Database and relaxing it with the learned potential PET-OMat"}, "values": {"plasma_frequency_eV": 2.14, "rms_fermi_velocity_1e5_m_per_s": 1.87, "resistivity_times_mean_free_path_1e-16_ohm_m2": 22.5, "lowest_plasma_frequency_eV": 1.96, "highest_plasma_frequency_eV": 2.22, "resistivity_times_mean_free_path_along_best_axis_1e-16_ohm_m2": 21.0, "resistivity_times_mean_free_path_along_worst_axis_1e-16_ohm_m2": 26.1, "spin_polarisation_of_current_percent": 8}, "ground_state": {"method": "r²SCAN", "program": "dft", "energy_above_hull_meV_per_atom": 25, "magnetic_order": "ferromagnetic", "kind_of_order_is_decided_in_this_method": false}, "notes_on_the_results": {"notes": ["The plasma frequency is 2.22 eV in the ab plane and 1.96 along c, with a root mean square of 2.14.", "The resistivity times λ is 21.0 × 10⁻¹⁶ Ω m² in the ab plane and 26.1 along c, with a harmonic mean of 22.5.", "The mean plasma frequency is 1.57 eV for the majority spin and 1.45 eV for the minority spin, which add in squares. In these sums the two spins have 0.13 and 0.42 states per eV and atom, with root-mean-square velocities of 2.80 and 1.46 × 10⁵ m/s. With one relaxation time, the current's spin polarisation is 8%, in favour of the majority spin.", "The remaining notes are on the crystal's structure and ground state.", "The magnetic order is undecided, since the lowest states are too close to rank with confidence. DFT often gives a metal weak moments that the real one lacks, so this one's may not be real."]}, "run_times": {"this_property": ["r²SCAN single point with band energies, 3 runs (8 atoms, 968 k-points, spin-polarised): from 14 s (bands at 92 k-points) to 21 s (bands at 320 k-points) on 16 vCPUs (AMD EPYC), summing to 52 s.", "BoltzTraP2, band interpolation and Boltzmann transport, 2 runs (8 atoms, 14 bands): 7 s (92 irreducible k-points) and 7 s (224 irreducible k-points) on 4 vCPUs (AMD EPYC).", "Together these used 15 vCPU-minutes."]}}